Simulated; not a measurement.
{"material": "P6₃/mmc Ru(10-11) on P4/mbm Hf₃Si₂(100)", "family": "joints between two conductors", "design": {"substrate": "Hf3Si2", "film": "Ru", "fit": 1}, "method": "One abrupt interface between two stoichiometric slabs in vacuum, at 0 K, with the film strained to the substrate. Indices are on the axes of each space group's standard setting. Each crystal was relaxed beforehand in r²SCAN+rVV10 in VASP. The learned potential PET-MAD ranked its faces and endings, and with D3 chose the arrangement, and but for magnetic metals and some other magnets set the film's thinning and inner displacements and each slab's far face, which DFT holds as they are. r²SCAN+rVV10 in our DFT code (PAW, 480 eV, dipole correction) relaxed up to 6 Å on each side of the interface, and the same atoms of each slab alone, for up to three pairs of endings. The values are those of the pair with the highest work of separation less the cost of its two cuts, which is the potential's less what the bare slabs gain in DFT.", "check_against_measurements": {"summary": "The works were compared with published values for 30 pairs. The 6 pairs of solid elements, whose values rest on estimated surface energies, were 0.27 J/m² off (root mean square), but the 24 of a metal on a carbide, nitride or boride, mostly measured as liquid drops and then raised by 28% (the median by which the solid metals' calculated surface energies exceed their liquids' measured surface tensions), were 1.3 J/m² too high on average, and their differences hardly beat predicting none (1.15 against 1.26 J/m²). The work functions of 41 faces, nearly all of elements, were 0.31 eV off, and 0.11 eV too low on average. Works between other compounds, and the distance, are unchecked. About a fifth of the library was added after this comparison: most of its magnets, ordered alloys and semimetals, every crystal of over 24 atoms, and those with Pr, Nd or a noble gas.", "properties": {"work of separation": {"bar": "missed, with an error in a change of 1.18 J/m², against a bar of 0.45 and 1.44 for predicting no change", "least_change_taken_as_resolved": "1.45 J/m²"}, "contact potential": {"bar": "missed, with an error in a change of 0.41 eV, against a bar of 0.30 and 0.82 for predicting no change", "least_change_taken_as_resolved": "0.45 eV"}}}, "warnings": ["Nothing tests how far the two crystals would react in time, or whether this interface could be grown. Other faces, endings or oxygen contents can give very different values."], "substrate": {"formula": "Hf3Si2", "space_group": "P4/mbm", "lattice_lengths_A": [6.986, 6.986, 3.644], "face": "(100)", "cells_in_the_ending": 1, "outer_planes_before_relaxing": "Hf, Si at 0.9 Å, Hf at 1.2 Å, Hf at 2.3 Å", "on_the_relaxed_bare_face": "each element's outermost atom lies at a depth of 0.0 Å for Hf and 0.7 Å for Si", "bare_work_function_eV": 3.45}, "film": {"formula": "Ru", "space_group": "P6_3/mmc", "lattice_lengths_A": [2.699, 2.699, 4.267], "face": "(10-11)", "cells_in_the_ending": 1, "outer_planes_before_relaxing": "Ru, Ru at 0.3 Å, Ru at 2.1 Å, Ru at 2.4 Å", "note": "The lattice lengths are the unstrained crystal's, and the bare levels the strained film's.", "bare_work_function_eV": 5.08}, "fit": "6 cells of Ru(10-11) on 3 of Hf₃Si₂(100), with [1-210] along [01-1], in 76.4 Å² and 132 atoms; the film is strained by +0.0% and −3.1% in the plane and +1.2% along its normal", "values": {"work_of_separation_J_per_m2": 4.66, "shortest_distance_across_A": 2.38, "contact_potential_eV": 1.63}, "standard_errors": {"work_of_separation_J_per_m2": 0.09, "contact_potential_eV": 0.37, "shortest_distance_across_A": 0.05}, "definitions": {"work_of_separation_J_per_m2": "The energy to part the interface into two relaxed slabs, with the film still strained.", "shortest_distance_across_A": "The shortest distance between an atom of the substrate and one of the film.", "contact_potential_eV": "The film's work function less the substrate's, on the bare faces that join.", "standard_errors": "Rough allowances for tied endings, a field in a slab, charge in r²SCAN's bands or a semimetal's gap on the k-mesh. They aren't statistical, and leave out the method's own error."}, "search": ["the learned potential PET-MAD, with D3's dispersion, relaxed 48 placings of 3 pairs of endings, and has a work of separation of 4.77 J/m² for this one", "Hf₃Si₂ ends, before relaxing and in one cell of its face, in Hf, Si at 0.9 Å, Hf at 1.2 Å, Hf at 2.3 Å", "Ru ends, before relaxing and in one cell of its face, in Ru, Ru at 0.3 Å, Ru at 2.1 Å, Ru at 2.4 Å"], "other_endings": ["in the same DFT with Hf₃Si₂ ending in Hf, Si at 0.3 Å, Hf at 1.2 Å, Si at 2.1 Å, which ranks 0.07 J/m² behind: contact potential +1.17 eV and work of separation 4.74 J/m², with a bare work function of 3.91 eV for Hf₃Si₂ and Ru–Si nearest across (its joined cell's furthest atom, of Hf, moved 0.51 Å)", "in the same DFT with Hf₃Si₂ ending in Si, Hf at 0.3 Å, Hf at 1.4 Å, Si at 1.8 Å, which ranks 0.18 J/m² behind: contact potential +0.89 eV and work of separation 4.48 J/m², with a bare work function of 4.18 eV for Hf₃Si₂ and Ru–Si nearest across (its joined cell's furthest atom, of Ru, moved 0.97 Å)", "another pair of endings ties with the first, in this ranking or in the potential's alone, so its values could have come first"], "bonding": "shortest distance across 2.38 Å (Ru–Si, the film's atom first); contacts within 1.17 times their covalent radii and 0.7 Å of both atoms' shortest: Ru–Si 14.4 per nm² at 2.38–2.97 Å, Ru–Hf 23.6 per nm² at 2.38–3.22 Å", "structure": {"cell_A": [[3.644, 6.986, 0.0], [-7.289, 6.986, 0.0], [0.0, 0.0, 38.4]], "symbols": "Si Hf Hf Si Hf Si Hf Hf Si Hf Si Hf Hf Si Hf Si Hf Hf Si Hf Si Hf Hf Si Hf Si Hf Hf Si Hf Si Hf Hf Si Hf Si Hf Hf Si Hf Si Hf Hf Si Hf Si Hf Hf Si Hf Si Hf Hf Si Hf Si Hf Hf Si Hf Ru Ru Ru Ru Ru Ru Ru Ru Ru Ru Ru Ru Ru Ru Ru Ru Ru Ru Ru Ru Ru Ru Ru Ru Ru Ru Ru Ru Ru Ru Ru Ru Ru Ru Ru Ru Ru Ru Ru Ru Ru Ru Ru Ru Ru Ru Ru Ru Ru Ru Ru Ru Ru Ru Ru Ru Ru Ru Ru Ru Ru Ru Ru Ru Ru Ru Ru Ru Ru Ru Ru Ru", "substrate_atoms": 60, "positions_from_the_learned_potential_A": [[-3.64, 9.71, 6.71], [-1.82, 11.58, 7.11], [-1.82, 8.23, 8.03], [-3.64, 13.11, 8.36], [-3.65, 10.48, 9.31], [-3.64, 7.85, 10.1], [-5.47, 5.78, 10.47], [-1.82, 9.25, 11.55], [-3.64, 11.34, 11.88], [-3.64, 6.99, 12.75], [-3.64, 9.62, 13.61], [-1.82, 11.69, 13.96], [-1.81, 8.22, 15.02], [-3.65, 13.08, 15.35], [-3.67, 10.49, 16.32], [-3.66, 7.89, 17.0], [-5.43, 5.69, 17.32], [-1.69, 9.23, 18.5], [-3.64, 11.04, 19.25], [-3.89, 7.2, 19.53], [0.0, 2.73, 6.71], [1.82, 4.6, 7.11], [-5.47, 8.23, 8.03], [-0.0, 6.12, 8.36], [-0.0, 3.49, 9.31], [0.0, 0.86, 10.1], [1.82, 5.78, 10.47], [-5.47, 9.25, 11.55], [0.0, 4.36, 11.88], [0.0, 0.0, 12.75], [0.0, 2.63, 13.61], [1.82, 4.7, 13.96], [-5.48, 8.21, 15.0], [-0.0, 6.1, 15.36], [-0.08, 3.5, 16.28], [-0.03, 0.85, 16.99], [1.8, 5.64, 17.4], [-5.64, 9.38, 18.55], [-0.26, 4.29, 19.14], [-3.51, 13.72, 19.39], [0.0, 9.71, 6.71], [-1.82, 4.6, 7.11], [1.82, 8.23, 8.03], [-3.64, 6.12, 8.36], [-0.0, 10.48, 9.31], [0.0, 7.85, 10.1], [-1.82, 5.78, 10.47], [-1.82, 2.26, 11.55], [-3.64, 4.36, 11.88], [-0.0, 6.99, 12.75], [0.0, 9.62, 13.61], [-1.82, 4.7, 13.96], [1.82, 8.18, 14.98], [-3.63, 6.13, 15.34], [-3.57, 3.49, 16.27], [0.07, 7.84, 17.02], [-1.84, 5.83, 17.4], [-1.78, 2.18, 18.66], [-3.51, 4.35, 19.0], [0.18, 6.94, 19.56], [-3.98, 12.34, 31.69], [1.95, 7.57, 31.43], [0.01, 7.16, 29.71], [2.29, 5.9, 29.42], [1.61, 7.78, 27.64], [-3.4, 13.51, 27.32], [1.98, 6.08, 25.58], [0.63, 8.33, 25.22], [-3.75, 13.71, 23.56], [0.96, 6.61, 23.22], [0.21, 8.59, 21.5], [2.43, 7.32, 21.28], [-0.33, 8.85, 31.69], [-1.7, 11.07, 31.43], [-3.63, 10.65, 29.71], [-1.35, 9.39, 29.42], [-2.04, 11.27, 27.64], [0.24, 10.02, 27.32], [-1.66, 9.57, 25.57], [-3.05, 11.79, 25.26], [-0.08, 10.27, 23.46], [-2.65, 10.08, 23.15], [-3.37, 12.05, 21.55], [-1.42, 10.72, 20.71], [-6.41, 7.68, 31.69], [-0.48, 2.92, 31.43], [-2.42, 2.5, 29.71], [-0.13, 1.24, 29.42], [-0.82, 3.12, 27.64], [-5.83, 8.86, 27.32], [-0.43, 1.43, 25.58], [-1.81, 3.66, 25.26], [-6.12, 9.04, 23.44], [-1.44, 2.01, 23.17], [-2.14, 3.7, 21.02], [0.17, 2.54, 20.95], [-2.76, 4.19, 31.69], [-4.13, 6.41, 31.43], [-6.06, 5.99, 29.71], [-3.78, 4.73, 29.42], [-4.47, 6.62, 27.64], [-2.19, 5.36, 27.32], [-4.1, 4.9, 25.62], [-5.47, 7.16, 25.26], [-2.5, 5.55, 23.67], [-5.13, 5.49, 23.29], [-5.79, 7.34, 21.51], [-3.5, 5.75, 21.41], [-5.19, 10.01, 31.69], [0.73, 5.25, 31.43], [-1.2, 4.83, 29.71], [1.08, 3.57, 29.42], [0.39, 5.45, 27.64], [-4.62, 11.18, 27.32], [0.77, 3.75, 25.58], [-0.58, 5.99, 25.3], [-4.96, 11.35, 23.43], [-0.22, 4.23, 23.12], [-0.95, 6.03, 21.57], [1.52, 4.86, 20.62], [-1.55, 6.52, 31.69], [-2.91, 8.74, 31.43], [-4.85, 8.32, 29.71], [-2.56, 7.06, 29.42], [-3.25, 8.95, 27.64], [-0.97, 7.69, 27.32], [-2.88, 7.25, 25.6], [-4.25, 9.49, 25.23], [-1.28, 7.85, 23.55], [-3.85, 7.76, 23.16], [-4.48, 9.62, 21.28], [-2.25, 8.27, 21.18]], "relaxed_positions_A": [[-3.64, 9.71, 6.71], [-1.82, 11.58, 7.11], [-1.82, 8.23, 8.03], [-3.64, 13.11, 8.36], [-3.65, 10.48, 9.31], [-3.64, 7.85, 10.1], [-5.47, 5.78, 10.47], [-1.82, 9.25, 11.55], [-3.64, 11.34, 11.88], [-3.64, 6.99, 12.75], [-3.64, 9.62, 13.61], [-1.82, 11.69, 13.96], [-1.82, 8.21, 15.04], [-3.65, 13.08, 15.37], [-3.68, 10.5, 16.31], [-3.69, 7.89, 17.04], [-5.42, 5.71, 17.4], [-1.74, 9.25, 18.51], [-3.65, 11.12, 19.22], [-3.83, 7.22, 19.61], [0.0, 2.73, 6.71], [1.82, 4.6, 7.11], [-5.47, 8.23, 8.03], [-0.0, 6.12, 8.36], [-0.0, 3.49, 9.31], [0.0, 0.86, 10.1], [1.82, 5.78, 10.47], [-5.47, 9.25, 11.55], [0.0, 4.36, 11.88], [0.0, 0.0, 12.75], [0.0, 2.63, 13.61], [1.82, 4.7, 13.96], [-5.48, 8.2, 15.01], [-0.0, 6.1, 15.38], [-0.06, 3.5, 16.28], [-0.02, 0.86, 17.03], [1.81, 5.67, 17.45], [-5.62, 9.38, 18.61], [-0.22, 4.32, 19.19], [-3.49, 13.78, 19.45], [0.0, 9.71, 6.71], [-1.82, 4.6, 7.11], [1.82, 8.23, 8.03], [-3.64, 6.12, 8.36], [-0.0, 10.48, 9.31], [0.0, 7.85, 10.1], [-1.82, 5.78, 10.47], [-1.82, 2.26, 11.55], [-3.64, 4.36, 11.88], [0.0, 6.99, 12.75], [0.0, 9.62, 13.61], [-1.82, 4.7, 13.96], [1.82, 8.18, 15.0], [-3.63, 6.13, 15.36], [-3.59, 3.5, 16.27], [0.05, 7.85, 17.06], [-1.85, 5.82, 17.45], [-1.78, 2.23, 18.64], [-3.57, 4.33, 19.02], [0.16, 6.99, 19.58], [-3.96, 12.36, 31.77], [1.97, 7.6, 31.5], [0.03, 7.18, 29.78], [2.32, 5.92, 29.49], [1.63, 7.8, 27.72], [-3.38, 13.54, 27.39], [2.0, 6.1, 25.64], [0.65, 8.35, 25.31], [-3.71, 13.71, 23.61], [0.99, 6.62, 23.25], [0.26, 8.61, 21.54], [2.47, 7.37, 21.35], [-0.31, 8.87, 31.77], [-1.67, 11.09, 31.5], [-3.61, 10.67, 29.78], [-1.33, 9.41, 29.49], [-2.01, 11.3, 27.72], [0.26, 10.04, 27.39], [-1.62, 9.58, 25.63], [-3.02, 11.82, 25.34], [-0.04, 10.26, 23.56], [-2.63, 10.1, 23.23], [-3.38, 12.09, 21.59], [-1.51, 10.73, 20.73], [-6.39, 7.7, 31.77], [-0.46, 2.94, 31.5], [-2.4, 2.52, 29.78], [-0.11, 1.26, 29.49], [-0.8, 3.15, 27.72], [-5.81, 8.88, 27.39], [-0.4, 1.45, 25.65], [-1.77, 3.68, 25.34], [-6.09, 9.07, 23.5], [-1.4, 2.03, 23.24], [-2.13, 3.66, 20.94], [0.23, 2.59, 21.12], [-2.74, 4.21, 31.77], [-4.1, 6.43, 31.5], [-6.04, 6.02, 29.78], [-3.76, 4.75, 29.49], [-4.44, 6.64, 27.72], [-2.17, 5.38, 27.39], [-4.07, 4.92, 25.68], [-5.44, 7.17, 25.32], [-2.47, 5.56, 23.73], [-5.1, 5.5, 23.34], [-5.72, 7.35, 21.55], [-3.49, 5.67, 21.44], [-5.17, 10.03, 31.77], [0.75, 5.27, 31.5], [-1.18, 4.85, 29.78], [1.1, 3.59, 29.49], [0.41, 5.48, 27.72], [-4.6, 11.21, 27.39], [0.8, 3.76, 25.65], [-0.56, 6.01, 25.37], [-4.9, 11.37, 23.54], [-0.18, 4.25, 23.24], [-0.92, 5.97, 21.55], [1.55, 4.91, 20.66], [-1.53, 6.54, 31.77], [-2.89, 8.76, 31.5], [-4.83, 8.34, 29.78], [-2.54, 7.08, 29.49], [-3.23, 8.97, 27.72], [-0.95, 7.71, 27.39], [-2.85, 7.26, 25.66], [-4.22, 9.5, 25.3], [-1.24, 7.84, 23.61], [-3.81, 7.78, 23.24], [-4.4, 9.67, 21.29], [-2.18, 8.29, 21.26]], "largest_force_eV_per_A": 0.034}, "run_times": ["structure search with the learned potential PET-MAD and D3 (132 atoms): 289 s on 16 vCPUs (AMD EPYC).", "r²SCAN+rVV10 relaxation of a slab in our DFT code, 7 runs (60 to 132 atoms): 111 to 574 s each on 16 vCPUs (AMD EPYC, Intel Xeon).", "r²SCAN+rVV10 single point of a slab in our DFT code, 7 runs (60 to 132 atoms): 119 to 768 s each on 16 vCPUs (Intel Xeon)."]}